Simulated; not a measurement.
{"formula": "Ba4Ta2WO12", "space_group": "R3m", "property": "Seebeck coefficient against doping and temperature", "of": {"carriers": "holes"}, "method": {"name": "Boltzmann equation at a constant relaxation time, on r²SCAN's bands with spin–orbit coupling", "program": "The DFT code and BoltzTraP2 26.3.1", "known_error": "In our only tests with gaps over 1 eV in r²SCAN, on three oxides and TiCoSb, whose gaps reach 2.2 eV, it fell short of all 14 measured coefficients, typically by a third. Our checks add no k-points between the lines that a note describes, so a value can occasionally be off by several times what they show, above all where many bands cross near an edge, as in a supercell."}, "notes": ["Each mass is that of one parabolic band with as many holes and the same conductivity or Seebeck coefficient.", "The values without an axis are for grains of all orientations side by side.", "While one sign of carrier conducts, the coefficient depends on how the relaxation time changes with energy, and not on its length. The second set of values has scattering in proportion to the density of states, which in doped crystals missed measurements by more, nearly always falling short, and sometimes had the wrong sign.", "Doping only moves the Fermi level in the static crystal's bands, which is crude at 10²¹ per cm³. Phonon drag and polarons are left out, and whether the crystal can be so doped or so heated isn't calculated.", "The remaining notes are on the crystal's structure and ground state.", "In a wide-gap oxide of Ti, V, Nb, Ta, Mo or W, the gap in r²SCAN is typically 0 to 15% below the measured edge of absorption, by our tests.", "With spin–orbit coupling a gap in r²SCAN is usually too narrow, so it needn't be nearer the real one than the gap without."], "caution": "Some of these results are doubtful; see the notes after them.", "values": {"net_doping_per_cm3": [1e+18, 1e+19, 1e+20, 1e+21], "seebeck_coefficient_microvolt_per_K": {"300 K": [789, 591, 393, 197], "600 K": [836, 637, 438, 238], "900 K": [856, 658, 459, 259]}, "seebeck_coefficient_with_scattering_by_density_of_states_microvolt_per_K": {"300 K": [699, 501, 310, 161], "600 K": [822, 624, 427, 237], "900 K": [854, 656, 458, 260]}, "seebeck_coefficient_by_axis_microvolt_per_K": {"a": {"300 K": [794, 595, 397, 202], "600 K": [839, 641, 442, 242], "900 K": [858, 660, 461, 261]}, "c": {"300 K": [745, 546, 348, 144], "600 K": [775, 577, 378, 174], "900 K": [812, 614, 415, 217]}}, "conductivity_over_relaxation_time_1e18_per_ohm_m_s": {"300 K": [0.005, 0.05, 0.5, 4.9], "600 K": [0.0044, 0.044, 0.43, 4.2], "900 K": [0.0038, 0.038, 0.38, 3.7]}, "conductivity_over_relaxation_time_by_axis_1e18_per_ohm_m_s": {"a": {"300 K": [0.0068, 0.068, 0.68, 6.7], "600 K": [0.0062, 0.062, 0.61, 6.0], "900 K": [0.0055, 0.055, 0.55, 5.3]}, "c": {"300 K": [0.0014, 0.014, 0.13, 1.2], "600 K": [0.00076, 0.0076, 0.075, 0.66], "900 K": [0.00052, 0.0051, 0.051, 0.46]}}, "fermi_level_below_the_valence_band_top_eV": {"300 K": [-0.16, -0.11, -0.04, 0.02], "600 K": [-0.39, -0.27, -0.15, -0.02], "900 K": [-0.63, -0.45, -0.27, -0.08]}, "conductivity_mass_in_electron_masses": {"300 K": [5.7, 5.7, 5.7, 5.8], "600 K": [6.5, 6.5, 6.5, 6.6], "900 K": [7.4, 7.4, 7.4, 7.6]}, "seebeck_mass_in_electron_masses": {"300 K": [9.9, 9.9, 9.8, 9.4], "600 K": [7.1, 7.1, 7.0, 6.6], "900 K": [5.5, 5.5, 5.5, 5.3]}, "highest_power_factor_over_relaxation_time_1e10_W_per_m_K2_s": {"300 K": 19, "600 K": 24, "900 K": 25}, "doping_at_that_power_factor_per_cm3": {"300 K": 1e+21, "600 K": 1e+21, "900 K": 1e+21}, "seebeck_coefficient_at_that_power_factor_microvolt_per_K": {"300 K": 197, "600 K": 238, "900 K": 259}, "gap_of_these_bands_eV": 3.27}, "structure": {"cell": {"a": 5.779, "c": 28.181}, "sites": [["Ba", "3a", 0, 0, 0], ["Ba", "3a", 0, 0, 0.1505], ["Ba", "3a", 0, 0, 0.4218], ["Ba", "3a", 0, 0, 0.5782], ["Ta", "3a", 0, 0, 0.2883], ["Ta", "3a", 0, 0, 0.7105], ["W", "3a", 0, 0, 0.8671], ["O", "9b", 0.1634, 0.8366, 0.7418], ["O", "9b", 0.1639, 0.8361, 0.3269], ["O", "9b", 0.1654, 0.8346, 0.9137], ["O", "9b", 0.1754, 0.8246, 0.5026]], "relaxed_in": "r²SCAN", "starting_structure": "a guess, made by putting other elements into another crystal's structure, and relaxing or resizing it with learned potentials"}, "ground_state": {"method": "r²SCAN", "program": "dft", "energy_above_hull_meV_per_atom": 0, "magnetic_order": "none"}, "notes_on_the_results": {"notes": ["The holes are so heavy that they may hop rather than move in bands, which the calculation assumes.", "The bands have a gap of 3.27 eV, against a gap of 3.37 eV without spin–orbit coupling.", "Within 0.3 eV of their top, the valence bands have maxima at Γ (one valley), at Γ (one valley, 0.02 eV lower) and at Γ (one valley, 0.05 eV lower).", "The sums count the calculated bands' states within 1.2 eV of the band edges, with BoltzTraP2's limit on the Fermi function's argument (fd._FD_XMAX) set to 60. For the second set, our script finds the mean squared velocity at each energy in bins of 0.005 meV, on up to eight randomly shifted k-meshes.", "BoltzTraP2 interpolated the bands from 164 k-points that symmetry leaves distinct, and misses further points near the edges by about 2 meV. The crystal's lattice planes lie up to 9.4 Å apart, so each k-point near a band edge was put on a line of 16 across the zone, at right angles to those planes. As a check, the sums were repeated with lines of half as many, and with a Fourier series that is smoother from one line to the next, each time with other random shifts. That changes the given tables of Seebeck coefficients and conductivities by 2% or less, with a coefficient's size taken as at least 86 μV/K and at most 500.", "The highest power factor is sought among the dopings of 10¹⁷ to 10²¹ per cm³ that give the coefficient the carriers' own sign, and leave the Fermi level within 0.5 eV of the gap. At 300, 600 and 900 K it is still rising at one of those limits."]}, "run_times": {"this_property": ["r²SCAN+SOC single point with band energies, 2 runs (19 atoms, 32 k-points): 24 s (bands at 58 k-points) and 33 s (bands at 28 k-points) on 16 vCPUs.", "r²SCAN+SOC single point with band energies (19 atoms, 32 k-points, bands at 112 k-points): 80 s on 16 vCPUs (Intel Xeon).", "BoltzTraP2, band interpolation and Boltzmann transport, 3 runs (19 atoms, 32 bands): from 34 s (84 irreducible k-points) to 38 s (164 irreducible k-points) on 4 vCPUs (AMD EPYC), summing to 1.8 min.", "BoltzTraP2, band interpolation and search for valleys (19 atoms, 32 bands, 58 irreducible k-points): 3 s on 4 vCPUs (AMD EPYC).", "Together these used 44 vCPU-minutes."]}}